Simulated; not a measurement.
{"formula": "AcCl3", "space_group": "P6_3/m", "property": "point defect", "of": {"defect": "interstitial Cu"}, "method": {"name": "HSE06 supercell at one k-point, with the atoms held where r²SCAN+rVV10 left them after a search in PBEsol, and corrected for its size", "program": "VASP 6.6.1, with our DFT code for the band gap and the permittivities, and pydefect 0.10.1 for the correction", "known_error": "Twelve levels of V to Ni in five semiconductors, none an oxide or halide, lay 0.2 eV too near the valence band on average and up to 0.75."}, "notes": ["Charges from +3 to −3 were calculated, in a supercell of 48 atoms whose images lie 11.9 Å apart. There, at one mean-value k-point, away from Γ, VASP relaxed 16 defect structures with PBEsol, and then, with r²SCAN+rVV10, the best at each charge that the defect held. A relaxation stops, often at its first step in the second functional, once it is predicted to gain under 4 meV more in the first or 8 meV in the second, and that gain is counted. One that runs out of steps may have up to 50 meV left. The size correction (after Kumagai and Oba) uses a static permittivity of 7.0 to 9.3 by axis.", "Where Cu has a partly filled d or f shell, its levels are less sure, since its structures and spins come from semilocal functionals, and a hybrid too can misplace such a shell.", "Each charge's spin was chosen at a k-point that splits degenerate levels, and in PBEsol unless another came close there, so a higher one may be the true one. Only its likeliest places were calculated, so a lower one may have been missed. Only the nearest neighbours are listed, so longer bonds may be left out.", "The remaining notes are on the crystal's structure and ground state.", "The gap of a halide in r²SCAN+rVV10 is typically 25 to 35% too narrow, by our tests."], "caution": "Some of these results are doubtful; see the notes after them.", "structure": {"cell": {"a": 7.615, "c": 4.553}, "sites": [["Ac", "2c", "1/3", "2/3", 0.25], ["Cl", "6h", 0.3861, 0.0867, 0.25]], "relaxed_in": "r²SCAN+rVV10", "starting_structure": "a measured one from the Crystallography Open Database"}, "values": {"host_band_gap_eV": 6.37, "stable_charges": [2, 1, -1], "further_charges_may_be_stable": true, "transition_levels": [{"charges": "+2/+1", "above_valence_band_eV": 1.14, "below_conduction_band_eV": 5.23}, {"charges": "+1/-1", "above_valence_band_eV": 5.57, "below_conduction_band_eV": 0.8}]}, "ground_state": {"method": "r²SCAN+rVV10", "program": "our DFT code", "energy_above_hull_meV_per_atom": 0, "magnetic_order": "none"}, "notes_on_the_results": {"notes": ["VASP then ran HSE06 on six of the defect's structures and on the perfect cell, with the atoms held. Those are the states that were stable in r²SCAN or might become so, with any other spin that lay lowest in PBEsol but that neither of the two could hold, and the hybrid hasn't tested any other charge. The valence-band top is the perfect cell's highest level, moved by r²SCAN's step from its k-point to the true top, and the gap of 6.4 eV is HSE06's by our DFT code. These values leave out spin–orbit coupling, which narrows the ground state's gap by 0.05 eV.", "As the Fermi level rises through the gap, the defect's charge goes from +2 to +1, then −1. (+2/+1) lies 1.14 eV above the valence-band top and 5.23 eV below the conduction-band bottom. (+1/−1) lies 5.57 eV above the valence-band top and 0.80 eV below the conduction-band bottom. It takes more than one electron at once, but there the charge 0 lies 0.05 eV higher, so near that a negative U isn't shown.", "Counting from the valence-band top, the study from r²SCAN+rVV10's energies, in the same gap, has (+2/+1) at 1.22 eV; (+1/−1) at 5.46 eV.", "At a charge of +1, it has 2 Cl at 2.18 Å. At a charge of +2, with one unpaired electron and 69% of the atoms' spin on one Cu, it has 4 Cl at 2.21 to 2.29 Å. At a charge of −1, it has 1 Cl at 2.25 Å.", "HSE06 often makes so wide a gap too narrow, by a few tenths of an eV or, in the widest, by over 2 eV, so levels may lie further from one edge or both than is given, and one just inside the true gap may be missed.", "The remaining notes are on the crystal's structure and ground state.", "Learned potentials relaxed some other structures of this formula and put them higher, and DFT didn't calculate them, so one may still be lower."]}, "run_times": {"this_property": ["Our DFT code, r²SCAN single point, 2 runs (8 atoms): 4 s (45 k-points) and 9 s (200 k-points) on 4 vCPUs (AMD EPYC).", "Our DFT code, r²SCAN single point with band energies, 3 runs (8 atoms): from 4 s (45 k-points, bands at 11 k-points) to 10 s (112 k-points, bands at 4 k-points) on 4 vCPUs (AMD EPYC), summing to 23 s.", "Our DFT code, HSE06 single point with band energies (8 atoms, 36 k-points, bands at 1 k-point): 40 s on 16 vCPUs (AMD EPYC).", "Our DFT code, r²SCAN DFPT Γ-point phonons, permittivity and Born charges with their ground state (8 atoms, 45 k-points, 96-point k-mesh for the field's response in a reduced basis, 640-point k-mesh for the sum of the electric susceptibility): 2.0 min on 16 vCPUs (AMD EPYC).", "pydefect, finite-size charge corrections, 25 runs: 1 to 3 s each on 4 vCPUs (Intel Xeon), summing to 51 s.", "Its runs, timed or not, include those on the perfect crystal, and the semilocal search for the defect's structures."]}}